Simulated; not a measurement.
{"formula": "SiC", "space_group": "F-43m", "property": "relaxed structure and ground state", "method": {"name": "SCAN", "program": "VASP 6.6.1", "in_general": "The crystal is relaxed with density functional theory in VASP, a plane-wave PAW code, using SCAN, a meta-GGA functional, with spin. DFT starts from a learned potential's guess (PET-MAD or PET-OMat) where that lies near the starting structure, and from the starting structure too where the guess goes far. A few collinear magnetic orders are tried wherever a moment survives, and the relaxation keeps the starting symmetry unless such an order lowers it. All this is at 0 K, for perfectly ordered crystals, without zero-point energy, spin–orbit coupling, a Hubbard U or long-range dispersion forces. VASP gives the energies, forces and stresses, and our own optimiser moves the atoms and the cell, with the stress corrected for the finite cutoff."}, "values": {"volume_Å3_per_atom": 10.3, "density_g_per_cm3": 3.23, "formation_energy_eV_per_atom": -0.286, "band_gap_eV": 1.7, "least_direct_gap_eV": 5.06, "magnetic_order": "none"}, "structure": {"cell": {"a": 4.352}, "sites": [["Si", "4a", 0, 0, 0], ["C", "4c", 0.25, 0.25, 0.25]], "relaxed_in": "SCAN", "starting_structure": "a measured one from the Crystallography Open Database", "before_relaxation": {"space_group": "F-43m", "cell": {"a": 4.358}, "sites": [["Si", "4a", 0, 0, 0], ["C", "4c", 0.25, 0.25, 0.25]]}}, "measured": ["Measured at an unlisted temperature: a = 4.358 Å (Burdick and Owen, Journal of the American Chemical Society, 1918; COD 1011031). Cells that old were often given in kX units, and so may be 0.2% too short. The relaxed volume is 0.4% smaller."], "notes_on_the_results": {"notes": ["Relaxed SiC: space group F-43m, 2 atoms in the primitive cell, 10.30 Å³ per atom, 3.23 g/cm³", "Neighbours: Si has 4 C at 1.88 Å [SiC₄ tetrahedron]. C has 4 Si at 1.88 Å. The shortest Si–Si distance is 3.08 Å.", "Formation energy: −0.286 eV per atom, from Si (space group Fd-3m) and graphite (space group P6_3/mmc).", "Magnetism: no moments survive from a start with parallel spins.", "Band gap (SCAN): 1.70 eV, indirect, from Γ to X. The least direct gap is 5.06 eV, at X."]}, "run_times": {"this_calculation": ["VASP, SCAN single point, 2 runs (2 atoms): 10 s (10×10×10 k-mesh) and 14 s (6×6×6 k-mesh, spin-polarised, light settings) on 4 vCPUs (Intel Xeon).", "The learned potential PET-OMat, finite-difference Hessian to precondition DFT's relaxation (2 atoms): 8 s on 4 vCPUs (AMD EPYC).", "VASP, SCAN relaxation (2 atoms, 6×6×6 k-mesh, 3 steps): 28 s on 4 vCPUs (Intel Xeon).", "VASP, SCAN single point with band energies (2 atoms, 432 k-points, bands at 157 k-points): 69 s on 4 vCPUs (Intel Xeon).", "Together these used 8.6 vCPU-minutes."]}}